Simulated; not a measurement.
{"formula": "PtO2", "space_group": "Pnnm", "property": "point defect", "of": {"defect": "F on O's site"}, "method": {"name": "r²SCAN supercell at one k-point, searched from several starting structures in PBEsol, corrected for its size, and set against HSE06's band edges", "program": "VASP 6.6.1, with our DFT code for the band edges and the permittivity, and pydefect 0.10.1 for the correction", "known_error": "Twenty donors' levels were 0.15 eV from measured ones on average, but the seven deeper than 0.1 eV were 0.4 off and the worst 1.4; formation energies were 0.5 eV off for Schottky and Frenkel pairs, nearly all in halides, and a like calculation of neutral oxygen vacancies was 0.8 eV off."}, "notes": ["Charges from +1 to −1 were calculated, in a supercell of 78 atoms whose images lie 9.6 Å apart. There, at one mean-value k-point, away from Γ, VASP relaxed eight defect structures with PBEsol, and then, with r²SCAN, the best at each charge that the defect held. A relaxation stops, often at its first step in the second functional, once it is predicted to gain under 4 meV more in the first or 8 meV in the second, and that gain is counted. One that runs out of steps may have up to 50 meV left. The size correction (after Kumagai and Oba) uses a static permittivity of 14.7 to 15.2 by axis.", "The remaining notes are on the crystal's structure and ground state.", "The measured crystal that matches it was made under high pressure, and may be only metastable at normal pressure."], "caution": "Some of these results are doubtful; see the notes after them.", "values": {"host_band_gap_eV": 2.04, "stable_charges": [1, 0], "further_charges_may_be_stable": true, "transition_levels": [{"charges": "+1/0", "above_valence_band_eV": null, "below_conduction_band_eV": null}], "formation_energy_with_fermi_level_at_valence_band_top_eV": {"+1": -0.25, "0": null, "-1": 3.64}, "formation_energy_with_fermi_level_in_mid_gap_eV": 0.77, "growth_for_these_energies": {"chemical_potentials_from_elements_at_0_K_eV": {"F": -1.73, "O": -0.8}, "in_equilibrium_with": ["solid Pt₃O₄ from the Materials Project", "solid PtF₄ from the Materials Project"]}, "unpaired_electrons": {"+1": 0, "0": 1}}, "structure": {"cell": {"a": 4.53, "b": 4.51, "c": 3.147}, "sites": [["Pt", "2a", 0, 0, 0], ["O", "4g", 0.2621, 0.3578, 0]], "relaxed_in": "r²SCAN", "starting_structure": "a measured one from the Crystallography Open Database"}, "ground_state": {"method": "r²SCAN", "program": "our DFT code", "energy_above_hull_meV_per_atom": 0, "magnetic_order": "none"}, "notes_on_the_results": {"notes": ["Aligned by the mean electrostatic potential, HSE06's valence-band top lies 0.93 eV below r²SCAN's, and its conduction-band bottom 0.34 eV above r²SCAN's, whose gap is 0.78 eV with the supercell's settings. These values leave out spin–orbit coupling, which hardly changes the ground state's gap. Unless it is said below, a deep level stays put while those edges move, so its depth changes by that edge's shift.", "No negative state was found to be stable in the gap (though the crossing (0/−1) lies only 0.44 eV inside the conduction band). It isn't clear whether one of its orbitals shifts with a band edge from r²SCAN to HSE06, which leaves its donor level (between 0.30 and 0.63 eV below the conduction-band bottom) unsettled.", "At a charge of +1, it has 3 Pt at 2.09 Å, where O had 3 Pt at 2.01 Å. At a charge of 0, with one unpaired electron and 46% of the atoms' spin on two Pt, it has 3 Pt at 2.06 to 2.12 Å, where O had 3 Pt at 2.01 Å.", "By these energies the crystal can't form from O₂ at 1000 K and 1 bar (−1.10 eV for O), so the growth that needs the least of that gas is taken, whether or not it is the best.", "At a charge of 0 the defect can capture a hole from the valence-band top, which frees 1.41 eV. Its luminescence isn't settled, since its level (+1/0) turns on whether one of its orbitals moves with a band edge, which is in doubt, so these numbers are only for information. The atoms then move, by 0.7 amu^½ Å in mass-weighted distance, and give 0.08 eV to phonons, so the emission peaks at 1.33 eV. They relax too little within the cell for the phonons' energy to be told from noise, but by a classical estimate the band is 0.15 eV wide at half its height at 300 K. As it came, that energy is 64 meV, for a Huang–Rhys factor of 1.2, which is only for information. The two states' parabolas cross 5.9 eV up, which is the classical barrier to capture without light. Any error in HSE06's gap passes into these energies.", "This method has missed carriers that trap themselves on low-spin Co in its oxides, so it may miss one on Pt here, and a level near a band edge may in truth be deeper. At a charge of −1 the extra electrons spread widely from each of the search's usual starting structures that settled in PBEsol, whose conduction band lies too low. So four distorted starting structures were relaxed again at a k-point where that band lies 0.13 eV higher. None gave a settled structure with those electrons localised in the gap. A DX centre isn't ruled out.", "These numbers aren't settled, and are only for information. With the Fermi level at the valence-band top, the formation energy came out at 1.16 eV at a charge of 0. Counted from the valence-band top, the runs put the level (+1/0) at 1.41 eV.", "With the Fermi level less than 0.25 eV above the valence-band top its energy is below zero, so it would form until it had pushed the Fermi level back.", "At a charge of −1, where it isn't stable, the last carriers may be the band's own, which only so small a cell holds near the defect. Only the nearest neighbours are listed, so longer bonds may be left out.", "The remaining notes are on the crystal's structure and ground state.", "In our tests on compounds of Rh, Ir, Pd, Pt or Au with oxygen or a halogen, so narrow a gap in r²SCAN was typically 45 to 65% narrower than HSE06's, which may itself be too wide."]}, "run_times": {"this_property": ["Our DFT code, r²SCAN single point (6 atoms, 175 k-points): 6 s on 4 vCPUs (AMD EPYC).", "Our DFT code, HSE06 single point with band energies (6 atoms, 250 k-points, bands at 10 k-points): 53 s on 16 vCPUs (AMD EPYC).", "Our DFT code, r²SCAN single point with band energies (6 atoms, 441 k-points, bands at 4 k-points): 6 s on 4 vCPUs (AMD EPYC).", "Our DFT code, r²SCAN DFPT Γ-point phonons, permittivity and Born charges with their ground state (6 atoms, 350 k-points, further k-points of its own for the field's response): 16 s on 16 vCPUs (AMD EPYC).", "pydefect, finite-size charge corrections, 10 runs: 2 to 4 s each on 4 vCPUs (AMD EPYC), summing to 26 s.", "Its runs, timed or not, include those on the perfect crystal, and any on an element, but not those behind its hull of competing phases."]}}